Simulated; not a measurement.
{"formula": "CaCO3", "space_group": "R-3c", "property": "electronic permittivity and Born charges", "method": {"name": "HSE06 perturbation theory, with the ions held, on the structure from r²SCAN", "program": "dft", "known_error": "In our tests of HSE06 on 19 crystals without moments, the electronic permittivity was typically 2% from the measured one, and at worst 35% too low."}, "notes": ["The indices and the reflectance, at normal incidence, hold well below the gap and above the vibrations, and the polarisability is by Clausius and Mossotti's relation. A single permittivity is a mean over directions, and the single index and the reflectance follow from the mean electronic permittivity. The principal indices are listed lowest first, and the birefringence is their spread.", "Tensors have x along a and y in the plane of a and b, and a Born tensor is that of the atom at its site's listed position, with a row for each direction of the field.", "The structure's stability wasn't tested in HSE06.", "The remaining notes are on the crystal's structure and ground state.", "The gap in r²SCAN is typically 20 to 30% too narrow, by our tests."], "values": {"electronic_permittivity": 2.54, "refractive_index": 1.59, "principal_refractive_indices": [1.483, 1.647, 1.647], "birefringence": 0.164, "reflectance_below_the_gap": 0.052, "electronic_polarisability_Å3_per_formula_unit": 4.97, "electronic_permittivity_tensor": [[2.71, 0, 0], [0, 2.71, 0], [0, 0, 2.2]], "born_charges_e": [{"site": "Ca", "mean": 2.44, "tensor": [[2.48, 0.2, 0], [-0.2, 2.48, 0], [0, 0, 2.37]]}, {"site": "C", "mean": 2.28, "tensor": [[3.24, 0, 0], [0, 3.24, 0], [0, 0, 0.37]]}, {"site": "O", "mean": -1.57, "tensor": [[-2.58, 0, 0], [0, -1.23, -0.21], [0, -0.19, -0.91]]}]}, "measured": ["The measured electronic permittivity is 2.17, along c, by far-infrared reflectance (quoted by Janovec et al., 2025).", "The measured electronic permittivity is 2.63, in the basal plane, by far-infrared reflectance (quoted by Janovec et al., 2025).", "The measured refractive index is 1.486, for light of 589 nm polarised along c, on a single crystal (quoted by Winchell and Meek, 1947).", "The measured refractive index is 1.658, for light of 589 nm polarised in the basal plane, on a single crystal (quoted by Winchell and Meek, 1947).", "An index that is measured with visible or near-infrared light lies above its long-wavelength limit, and the more so the nearer the light is to the gap.", "Measured: electronic permittivity 2.683 (calcite, in the basal plane, extrapolated from visible refractive index, refractive index dispersion).", "Measured: refractive index 1.63 (average, white pigment).", "Measured: refractive index 1.6 (calcite, at 589 nm, single value).", "Measured: size of the birefringence 0.172 (calcite, at 589 nm).", "Measured: size of the birefringence 0.167 (calcite, extreme red light).", "Measured: size of the birefringence 0.172 (chalk pigment)."], "structure": {"cell": {"a": 5.003, "c": 16.97}, "sites": [["Ca", "6b", 0, 0, 0], ["C", "6a", 0, 0, 0.25], ["O", "18e", 0.2571, 0, 0.25]], "relaxed_in": "r²SCAN", "starting_structure": "a measured one from the Crystallography Open Database"}, "ground_state": {"method": "r²SCAN", "program": "dft", "energy_above_hull_meV_per_atom": 0, "magnetic_order": "none"}, "run_times": {"this_property": ["HSE06 single point (10 atoms, 25 k-points): 10 s on 16 vCPUs (AMD EPYC).", "HSE06 DFPT permittivity and Born charges with their ground state (10 atoms, 25 k-points, 72-point k-mesh for the field's response in a reduced basis, 3×3×3 k-mesh for the exact exchange in that response): 7.3 min on 32 vCPUs (AMD EPYC).", "Together these used 4.0 vCPU-hours."]}}